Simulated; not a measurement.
{"formula": "Hg2Zn2OF6", "space_group": "Fd-3m", "property": "band gap under pressure", "method": {"name": "r²SCAN, from cells of slightly less and more volume with the shape and atoms relaxed, at 0 K", "program": "dft", "known_error": "In our tests of r²SCAN on nine mostly stiff crystals without moments, the gap's dE/d ln V was on average 1.0 eV from the measured one and its dE/dP 7 meV per GPa, though a soft crystal's error per GPa can be many times that."}, "notes": ["The slopes leave out spin–orbit coupling, which can change them.", "The remaining notes are on the crystal's structure and ground state.", "The gap of a halide in r²SCAN is typically 25 to 35% too narrow, by our tests.", "With spin–orbit coupling a gap in r²SCAN is usually too narrow, so it needn't be nearer the real one than the gap without."], "structure": {"origin_choice": 2, "cell": {"a": 10.426}, "sites": [["Hg", "16c", 0, 0, 0], ["Zn", "16d", 0.5, 0.5, 0.5], ["O", "8a", 0.125, 0.125, 0.125], ["F", "48f", 0.4246, 0.125, 0.125]], "relaxed_in": "r²SCAN", "starting_structure": "a measured one from the Crystallography Open Database"}, "values": {"gap_slope_with_pressure_meV_per_GPa": 17.2, "gap_slope_with_log_volume_eV": -1.97, "least_direct_gap_slope_with_log_volume_eV": -1.97, "hydrostatic_bulk_modulus_GPa": 114}, "ground_state": {"method": "r²SCAN", "program": "dft", "energy_above_hull_meV_per_atom": 0, "band_gap_eV": 1.33, "band_gap_with_spin_orbit_eV": 1.15, "magnetic_order": "none"}, "notes_on_the_results": {"notes": ["With 2% less and more volume (steps of 0.02 in ln V), and the shape and atoms relaxed, the pressure changes by +2.40 and −2.18 GPa, which is a bulk modulus of 114 GPa.", "The r²SCAN gap changes by +39 meV when squeezed and by −40 meV when stretched, so dE/d ln V is −1.97 eV and dE/dP is 17.2 meV per GPa.", "The gap stays direct, so the least direct gap has nearly the same slope."]}, "run_times": {"this_property": ["r²SCAN relaxation in a fixed cell, 3 runs (22 atoms, 5×5×5 k-mesh): from 8 s (1 step) to 12 s (3 steps) on 16 vCPUs (AMD EPYC), summing to 28 s.", "r²SCAN single point with band energies, 3 runs (22 atoms, bands at 8 k-points): from 9 s (3×3×3 k-mesh) to 11 s (4×4×4 k-mesh) on 4 vCPUs (AMD EPYC), summing to 29 s.", "Together these used 9.4 vCPU-minutes."]}}